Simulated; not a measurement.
{"film": "amorphous In–Ga–Zn oxide (In:Ga:Zn = 1:3:6)", "defect": "one H in an oxygen vacancy", "method": "Plane-wave PAW DFT in VASP 6.6.1, with the potentials In_d, Ga_d_GW, Zn, O and H, at 450 eV, in a periodic amorphous cell of about 72 metal atoms, made self-consistent at the one k-point (¼, ¼, ¼). Each run begins with a rough one in PBEsol, which in a charged cell gives a BRMIX warning, as it starts from neutral atoms. Every run is a single point at a structure that r²SCAN relaxed in our DFT code, in a cell that a learned potential had quenched. A defect's structure is a minimum from a search about one site. It needn't be the lowest there, nor its charge the stable one. The cell has one defect for about 100 O, and a uniform background cancels any charge. Its O are matched to the perfect film's by the least movement, which also names any vacant site, and a distance from the defect is from the nearest of that site and its H. r²SCAN and LAK are meta-GGAs, and HSE06 is a screened hybrid. A quadrupole coupling, as NMR sees it, is C_Q = eQV_zz/h, where V_zz is the largest principal value in size of the electric field gradient at the nucleus, with the atoms at rest and no spin. η is that tensor's asymmetry, from 0 to 1, and near 1 the sign of C_Q means little. Q is 2.85783 for ²H, −25.58 for ¹⁷O, 772 for ¹¹⁵In, 107 for ⁷¹Ga and 122 for ⁶⁷Zn, in mb (Pyykkö, Mol. Phys. 116, 1328, 2018), the last good to 8%. The cores are frozen, so their polarisation is left out. The atoms described are any H, any hydroxyl's O, the nearest metal to any H on metal and, where electrons are trapped, the nearby metal or pair of metals whose spheres gain most s electrons in r²SCAN. Beside an H, those must also match the metals that hold the electrons in our DFT code. If that leaves no O or no metal, the most changed one is added, which is that within 4 Å whose 1s level the defect moves most, up or down. In, Ga and Zn count as bonded to O within 2.65, 2.35 and 2.5 Å, and to H within 2.45, 2.2 and 2.25, and H to O within 1.3.", "film's_making": "The film is modelled by 8 cubic, periodic and stoichiometric cells of 154 atoms, with no surface and no hydrogen of their own. A learned potential cooled each from a melt, at 10 K/ps from 1,900 to 700 K, at no pressure. r²SCAN relaxed the cells to zero pressure, though a cube keeps a shear stress of about 1 GPa, and aged them: it put a vacancy (neutral, and +2) or a proton at each O, or a hydride beside each metal atom, relaxed, undid that and relaxed again, and kept any form that was over 0.04 eV lower with no O–O or metal–metal bond. A wider search can still find lower ones. A sputtered or ALD film isn't made so, and its structure may differ.", "known_errors": "Against PySCF's r²SCAN with all electrons in 11 small molecules, the gradients at In, Ga and Zn were on average 10 to 12% too small with the usual potentials, and 2 to 4% with semicore ones, which free the next s and p shells. With either they were about 4% too small at O, and 3% too large at H. In four cells of amorphous InGaZnO₄, semicore potentials raised In's by 10%, Ga's by 9% and Zn's by 4%. No value here is corrected for that. In five defects' cells with the usual potentials, a cutoff of 600 eV or four k-points moved an element's in r²SCAN by under 1% on average. No larger cell was tried, and no second code has repeated a film.", "lab_check": "Against seven measured couplings of Zn, Ga and O in crystalline oxides and hydroxides, r²SCAN's median miss was 20%, which misses our bar of 15%, LAK's 20% and HSE06's 18%. r²SCAN's were 20 to 26% too small at three Ga, 43% at the one Zn, and up to 17% too large at three O. With semicore potentials, which we tried afterwards, its median miss was 18%. We found none at In or H, or in a film.", "series": "Quadrupole couplings: single H atoms in oxygen vacancies in amorphous In–Ga–Zn oxide (In:Ga:Zn = 1:3:6)", "cell": {"name": "cell 1, site 138", "atoms_with_no_defect": "In7 Ga21 Zn42 O84", "side_Å": 12.53, "film's_density_g/cm³": 5.44}, "charge": "−1", "hydrogen_is": "H on metal", "metals_about_the_vacant_site_in_the_perfect_film": "Ga2Zn2", "atoms_within_4_Å_of_the_defect_or_described_below,_by_their_numbers_in_this_cell,_xyz_in_Å": "the vacant site: 3.98 0.61 -0.35; H 153: 0.00 0.00 0.00; Ga 15: 3.26 0.46 -1.37; Zn 69: 0.05 0.80 -1.48; O 108: 2.39 0.21 0.33; Zn 29: 5.28 1.64 -1.09; Ga 25: 0.84 0.86 1.46; Zn 42: 3.61 1.28 1.55; Zn 63: -1.95 -0.03 1.08; O 84: -0.86 1.69 1.57; Zn 50: 1.94 -1.69 -0.11; O 146: 5.28 2.22 1.20; O 86: 3.10 -1.44 -1.67; O 147: -1.01 -0.50 -2.44; O 130: -1.44 -1.93 1.42; O 134: 0.66 -0.45 2.75; O 145: -0.56 2.59 -1.34; O 114: 6.16 -1.43 0.28; O 123: 0.50 -2.96 -0.59; O 126: 1.81 0.72 -2.58; O 133: 4.11 -0.17 2.82; Zn 39: -0.45 -2.35 -2.24; O 139: -3.31 0.44 -0.16; O 101: 5.38 3.58 -1.07; Zn 66: -0.85 3.28 0.42; Zn 54: 0.25 -3.08 1.49; O 148: -5.38 1.36 -1.53; O 74: 2.02 2.18 2.03; In 3: 5.88 -1.10 2.27; Ga 13: 4.75 4.08 0.76; In 1: 4.66 -2.73 -1.87; O 149: 6.16 -1.48 -2.61; Zn 58: -1.03 -1.40 3.36; O 79: 2.24 -2.59 1.61; O 105: 3.06 4.29 -0.07; Zn 53: 3.66 4.14 -1.99; O 143: -2.36 0.10 3.17", "about_this_form": ["Its H is bonded as at charge +1, and metals nearby trap the two further electrons. Except in Ga-rich films with no In, such forms nearly always lie over their site's form at +1 in HSE06, even with the Fermi level at the conduction edge.", "The film doesn't go back once this defect is undone, so its changes include a lasting rearrangement."], "nuclei": [{"nucleus": "²H of atom 153", "is": "an H on metal", "neighbours_(and_how_many_O_each_metal_has)": "Zn at 1.68 Å (3 O), Ga at 1.90 Å (4 O), Zn at 2.22 Å (4 O); nearest O at 2.42 and 2.46 Å", "C_Q_MHz": {"r²SCAN": 0.041, "LAK": 0.043, "HSE06": 0.043}, "η": {"r²SCAN": 0.31, "LAK": 0.3, "HSE06": 0.32}}, {"nucleus": "¹⁷O of atom 123", "is": "the most changed O within 4 Å", "neighbours_(and_how_many_O_each_metal_has)": "Zn at 1.90 Å (4 O), Zn at 1.97 Å (4 O), Zn at 2.00 Å (4 O), Zn at 2.09 Å (5 O)", "from_the_defect_Å": 3.06, "in_the_perfect_film": "Zn at 1.86 Å (4 O), Zn at 1.90 Å (5 O), Zn at 1.92 Å (4 O)", "moved_from_there_Å": 0.43, "in_the_perfect_film_in_r²SCAN": {"C_Q_MHz": 3.58, "η": 0.23}, "C_Q_MHz": {"r²SCAN": 2.07, "LAK": 1.98, "HSE06": 2.12}, "η": {"r²SCAN": 0.15, "LAK": 0.15, "HSE06": 0.17}}, {"nucleus": "⁶⁷Zn of atom 69", "is": "the nearest metal to an H on metal", "neighbours": "O at 1.90, 1.93 and 2.08 Å; H at 1.68 Å; nearest metal Ga at 3.05 Å", "from_the_defect_Å": 1.68, "in_the_perfect_film": "O at 1.86, 1.90, 2.06 and 2.11 Å; nearest metal Ga at 2.77 Å", "moved_from_there_Å": 0.2, "in_the_perfect_film_in_r²SCAN": {"C_Q_MHz": 27.2, "η": 0.86}, "C_Q_MHz": {"r²SCAN": -17.4, "LAK": -17.4, "HSE06": -18.0}, "η": {"r²SCAN": 0.45, "LAK": 0.48, "HSE06": 0.47}}, {"nucleus": "⁶⁷Zn of atom 29", "is": "a metal with a share of the trapped electrons", "neighbours": "O at 1.94, 1.94 and 2.37 Å; nearest metal Ga at 2.36 Å", "from_the_defect_Å": 1.82, "in_the_perfect_film": "O at 1.86, 1.90, 1.92 and 2.28 Å; nearest metal Zn at 2.91 Å", "moved_from_there_Å": 0.25, "s_electrons_gained_in_r²SCAN": 0.08, "in_the_perfect_film_in_r²SCAN": {"C_Q_MHz": 44.3, "η": 0.41}, "C_Q_MHz": {"r²SCAN": 39.0, "LAK": 39.7, "HSE06": 39.9}, "η": {"r²SCAN": 0.63, "LAK": 0.64, "HSE06": 0.67}}], "other_atoms_within_4_Å": {"columns": "the atom (and its neighbours), its distance from the defect in Å, C_Q in MHz in the perfect film in r²SCAN, the same here in r²SCAN, LAK and HSE06, and η here in r²SCAN", "rows": ["Ga 15 (3 O, was 4 O) 1.26 16.2 -31.0 -32.1 -32.3 0.41", "O 108 (Ga2Zn2) 1.78 -2.59 2.67 2.47 2.78 0.56", "Ga 25 (4 O and 1 H, was 4 O) 1.90 16.3 13.9 13.9 14.4 0.65", "Zn 42 (4 O) 2.05 -17.0 19.5 19.8 19.8 0.93", "Zn 63 (4 O and 1 H, was 4 O) 2.22 24.7 21.6 22.2 22.1 0.72", "O 84 (GaZn3) 2.46 -1.34 1.12 1.05 1.18 0.53", "Zn 50 (4 O, was 5 O) 2.58 -14.0 29.7 30.2 30.1 0.34", "O 146 (Ga2Zn2) 2.59 4.01 4.16 3.99 4.28 0.47", "O 86 (InGaZn2, was InGaZn) 2.59 4.23 -2.62 -2.45 -2.86 0.63", "O 147 (GaZn2) 2.69 5.36 5.59 5.20 5.77 0.48", "O 130 (InZn3) 2.79 -2.29 3.73 3.50 3.89 0.15", "O 134 (GaZn2, was GaZn3) 2.86 3.76 4.39 4.07 4.58 0.56", "O 145 (Zn3) 2.97 4.51 4.26 3.93 4.40 0.47", "O 114 (In2Zn) 3.04 -4.50 -4.17 -3.80 -4.50 0.69", "O 126 (GaZn3) 3.11 -3.15 2.32 2.15 2.42 0.76", "O 133 (InZn3) 3.27 1.87 -2.00 -1.90 -2.16 0.80", "Zn 39 (4 O) 3.28 21.8 10.3 10.2 10.7 0.38", "O 139 (InGaZn) 3.34 4.86 4.85 4.44 5.11 0.32", "O 101 (GaZn3) 3.36 -1.69 2.53 2.49 2.50 0.75", "Zn 66 (4 O) 3.42 23.8 25.8 26.3 26.3 0.33", "Zn 54 (5 O, was 4 O) 3.43 16.8 17.6 18.0 17.8 0.31", "O 148 (InGaZn2) 3.46 1.59 -1.05 1.06 -1.03 0.95", "O 74 (GaZn2) 3.47 4.50 3.85 3.52 4.03 0.90", "In 3 (4 O) 3.65 -227 -225 -222 -242 0.81", "Ga 13 (5 O) 3.73 8.8 8.3 8.3 8.6 0.61", "In 1 (5 O) 3.73 266 250 248 264 0.88", "O 149 (In2Zn2) 3.77 3.23 3.20 2.97 3.37 0.14", "Zn 58 (4 O, was 5 O) 3.78 -16.7 -13.4 -13.7 -13.7 0.55", "O 79 (Zn4) 3.78 3.15 1.87 1.76 1.91 0.73", "O 105 (Ga2Zn) 3.81 -4.09 4.37 4.07 4.54 0.84", "Zn 53 (5 O) 3.91 -19.0 17.2 17.7 17.4 0.69", "O 143 (GaZn3) 3.95 -2.25 -2.65 -2.47 -2.83 0.30"]}, "run_times": ["r²SCAN ground state, with core levels and field gradients, in VASP, 2 runs (154 atoms): 414 to 487 s each on 16 vCPUs (Intel Xeon).", "LAK ground state, with core levels and field gradients, in VASP (154 atoms): 764 s on 16 vCPUs (Intel Xeon).", "HSE06 ground state, with core levels and field gradients, in VASP (154 atoms): 2,134 s on 16 vCPUs (Intel Xeon)."]}